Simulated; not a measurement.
{"formula": "CuTe", "space_group": "C2/m", "property": "plasma frequency and Fermi velocity", "method": {"name": "r²SCAN", "program": "The DFT code and BoltzTraP2 26.3.1", "known_error": "In our tests on 28 metals, its plasma frequencies missed the measured ones by 13% in the median and were mostly too high, most of all in the magnets Fe and FeSn, at 1.7 and 2.6 times the measured."}, "notes": ["BoltzTraP2 interpolated the bands from 589 irreducible k-points. The sums over the Fermi surface are at 300 K, without spin–orbit coupling. The plasma frequency is Drude's, unscreened. All electrons are taken to have one mean free path λ, which isn't calculated. Correlations that make electrons heavier are left out."], "structure": {"cell": {"a": 5.089, "b": 6.539, "c": 5.79, "beta": 104.41}, "sites": [["Cu", "4g", 0, 0.1986, 0], ["Te", "4i", 0.2457, 0, 0.7284]], "relaxed_in": "r²SCAN", "starting_structure": "a calculated one from the Alexandria database"}, "values": {"plasma_frequency_eV": 4.4, "rms_fermi_velocity_1e5_m_per_s": 5.76, "resistivity_times_mean_free_path_1e-16_ohm_m2": 16.2, "lowest_plasma_frequency_eV": 3.09, "highest_plasma_frequency_eV": 5.99, "resistivity_times_mean_free_path_along_best_axis_1e-16_ohm_m2": 10.7, "resistivity_times_mean_free_path_along_worst_axis_1e-16_ohm_m2": 25.3}, "ground_state": {"method": "r²SCAN", "program": "dft", "energy_above_hull_meV_per_atom": 17, "magnetic_order": "none"}, "notes_on_the_results": {"notes": ["The plasma frequency is 5.99 eV at 6° from [101], 3.56 along b and 3.09 along [10−1], with a root mean square of 4.40. On their own k-mesh, these sums have 0.52 states per eV and atom at the Fermi level.", "The resistivity times λ is 10.7 × 10⁻¹⁶ Ω m² at 10° from [101], 19.2 along b and 25.3 at 2° from [10−1], with a harmonic mean of 16.2.", "The remaining notes are on the crystal's structure and ground state.", "The crystal lies 17 meV per atom above another structure of this formula, one from our own calculations in space group C2/m too but with its atoms arranged differently."]}, "run_times": {"this_property": ["r²SCAN single point with band energies, 2 runs (4 atoms, 480 k-points): 17 s (bands at 234 k-points) and 24 s (bands at 320 k-points) on 4 vCPUs (AMD EPYC).", "r²SCAN single point with band energies (4 atoms, 480 k-points, bands at 589 k-points): 7 s on 16 vCPUs (AMD EPYC).", "BoltzTraP2, band interpolation and Boltzmann transport, 2 runs (4 atoms, 3 bands): 9 s (234 irreducible k-points) and 9 s (589 irreducible k-points) on 4 vCPUs (Intel Xeon).", "Together these used 5.8 vCPU-minutes."]}}